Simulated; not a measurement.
{"formula": "Cs2PuI4Br2", "space_group": "C2/m", "property": "orbital make-up of the electronic states", "method": {"name": "r²SCAN+U (U = 1 eV on Pu), with Löwdin's projections of the states", "program": "dft", "known_error": "We haven't tested it with a U on an f shell, and without a U another choice of orbitals often changes a share by 10 to 60% of itself, and typically moves a centre by 0.1 eV, or by 0.3 for an early metal's d and 0.7 for a metal's p."}, "notes": ["The DFT code projects the states on free atoms' orbitals, made orthogonal by Löwdin's method, and our own script averages over energy, so counts and shares are approximate.", "A shell's centre is the mean energy of the middle 80% of its filled states, over all its element's atoms, and its marks are the means around their 10% and 90% points. Its count includes its share of the bonds, so a formally empty shell has one too.", "Energies are from the valence-band top, and states are counted down to −12 eV, or −17 for Cs 5p, Pu 6d, I 5p and Br 4p. A shell may have gaps between its marks, so its centre is a mean and needn't be a level. Weight in a distant band can pull a mark far out, and the centre too.", "The U lowers the filled states of the shell that it acts on and raises the empty ones, so these figures depend on its size.", "In reality the 5f states of Pu are much changed by spin–orbit coupling and by correlation, which are left out, so their figures are only a rough guide.", "The shares of the highest filled and the lowest empty state are means over any states that are degenerate with them. Those within 0.3 eV can differ, since a flatter band nearby can outweigh that state.", "The rest of the states lies in shells that aren't named, such as most elements' outer s, or in no orbital, as between the atoms. Most metals' empty p shells aren't projected on, so their neighbours' counts and shares take in part of that weight.", "The empty d shell of Cs isn't projected on, so the other atoms' shares take in part of that weight.", "The d shell of Pu is wide enough to take in part of the neighbours' states, so its weight in the filled states can be too high.", "These states are calculated without spin–orbit coupling, which would split Br 4p, Cs 5p and I 5p.", "The remaining notes are on the crystal's structure and ground state.", "r²SCAN+U can choose the wrong magnetic order, or give one to a crystal that really has none."], "caution": "The crystal's structure or ground state is in some doubt; see the notes after the results.", "values": {"filled_shells": {"Cs 5p": {"electrons_per_atom": 6.0, "centre_eV": -7.3, "lower_mark_eV": -7.3, "upper_mark_eV": -7.3}, "Pu 6d": {"electrons_per_atom": 2.4, "centre_eV": null, "lower_mark_eV": null, "upper_mark_eV": -1.2}, "Pu 5f": {"electrons_per_atom": 5.0, "centre_eV": -1.94, "lower_mark_eV": -2.5, "upper_mark_eV": -0.6}, "I 5p": {"electrons_per_atom": 5.3, "centre_eV": -1.05, "lower_mark_eV": -2.1, "upper_mark_eV": -0.3}, "Br 4p": {"electrons_per_atom": 5.4, "centre_eV": -1.66, "lower_mark_eV": -2.7, "upper_mark_eV": -0.5}}, "shares_within_0.3_eV_of_the_valence_band_top_percent": {"I 5p": 83, "Br 4p": 10, "Pu 5f": 5, "the rest": 1}, "shares_within_0.3_eV_of_the_conduction_band_bottom_percent": {"Pu 5f": 77, "I 5p": 15, "Br 4p": 6, "the rest": 1}, "shares_of_the_highest_filled_state_percent": {"I 5p": 96, "Br 4p": 3, "Pu 6d": 1, "the rest": 1}, "shares_of_the_lowest_empty_state_percent": {"Pu 5f": 91, "I 5p": 4, "Br 4p": 3, "the rest": 1}}, "structure": {"cell": {"a": 13.916, "b": 8.315, "c": 7.032, "beta": 96.86}, "sites": [["Cs", "4i", 0.3401, 0, 0.7182], ["Pu", "2a", 0, 0, 0], ["I", "8j", 0.0979, 0.2531, 0.7846], ["Br", "4i", 0.1526, 0, 0.2866]], "relaxed_in": "r²SCAN+U (U = 1 eV on Pu)", "starting_structure": "a calculated one from the Alexandria database"}, "ground_state": {"method": "r²SCAN+U", "program": "dft", "energy_above_hull_meV_per_atom": 37, "magnetic_order": "antiferromagnetic"}, "notes_on_the_results": {"notes": ["Part of Pu 6d lies far down, among the s bands, which pull its lower mark down to −12.2 eV, and can pull its centre too, which comes out at −3.51 eV, so neither is given as a value.", "The highest energy at which Cs 5p holds most of the states is −7.26 eV, and the next band begins 4.15 eV above that.", "The remaining notes are on the crystal's structure and ground state.", "The ground state's moments on plutonium are the spins alone, without the orbital moments that spin–orbit coupling brings. The real moments on plutonium, and their order, may be quite different, or they may vanish.", "The electrons with a U may settle in several states, and this is the lowest that a search found in this cell."]}, "run_times": {"this_property": ["r²SCAN+U single point with density of states (18 atoms, 60 k-points, 224-point k-mesh for the density of states, spin-polarised): 7.7 min on 16 vCPUs (Intel Xeon)."]}}